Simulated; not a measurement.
{"formula": "Sc2Ru", "space_group": "I4/mmm", "property": "Bader charges", "method": {"name": "r²SCAN, with Bader's analysis of the density", "program": "our DFT code", "known_error": "In our tests on over 100 crystals, our DFT code's and VASP's mean charges of an element differed by 0.01 e in the median, and by about 0.3 e at most, in perchlorates, where our DFT code's match a calculation with all the electrons."}, "notes": ["A Bader charge is not an oxidation state: in a salt it's usually smaller, and in an alloy it also counts how the atoms share the space.", "Our own script averages the atoms' charges, and gives any maximum of the density on a bond between two like atoms of a non-metal or metalloid to those atoms.", "Electrons between the atoms, as in an electride, count as an atom's unless the density has a maximum there."], "caution": "The crystal's structure or ground state is in some doubt; see the notes after the results.", "values": {"mean_charges_e": {"Sc": 1.31, "Ru": -2.61}, "mean_basin_volumes_Å3": {"Sc": 13.6, "Ru": 32.4}}, "structure": {"cell": {"a": 3.236, "c": 11.366}, "sites": [["Sc", "4e", 0, 0, 0.367], ["Ru", "2a", 0, 0, 0]], "relaxed_in": "r²SCAN", "starting_structure": "a calculated one, made by putting other elements into a structure from the Materials Project or the Crystallography Open Database and relaxing it with the learned potential PET-OMat"}, "ground_state": {"method": "r²SCAN", "program": "our DFT code", "energy_above_hull_meV_per_atom": 0, "magnetic_order": "none"}, "notes_on_the_results": {"notes": ["The remaining notes are on the crystal's structure and ground state.", "The ground state's bands, in r²SCAN, touch or overlap only slightly, and that functional can close a real gap."]}, "run_times": {"this_property": ["Our DFT code, r²SCAN single point with Bader charges (3 atoms, 3,888 k-points): 14 s on 4 vCPUs (AMD EPYC)."]}}